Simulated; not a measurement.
{"formula": "Gd2C3", "space_group": "I-43d", "property": "altermagnetism and spin splitting", "method": {"name": "r²SCAN", "program": "dft", "known_error": "Its classing of a given order agreed with a second analysis for all 137 antiferromagnets in our tests, and r²SCAN overstated the largest splitting by 40% in the one metal that we set against photoemission (Yang et al., arXiv:2405.12575)."}, "notes": ["The remaining notes are on the crystal's structure and ground state.", "r²SCAN can choose the wrong magnetic order in a metal."], "values": {"is_altermagnet": true, "largest_spin_moment_within_a_sphere_μB": 7.02, "wave_type": "i", "mean_splitting_in_the_top_1_eV_of_filled_states_eV": 0.02, "mean_splitting_in_the_bottom_1_eV_of_empty_states_eV": 0.025, "largest_splitting_in_those_filled_states_eV": 0.206, "largest_spin_polarisation_of_a_current_percent": 0, "is_clearly_below_other_sorts_of_order": true, "best_other_order_less_best_altermagnet_meV_per_magnetic_atom": 15}, "structure": {"cell": {"a": 8.344}, "sites": [["Gd", "16c", 0.0514, 0.0514, 0.0514], ["C", "24d", 0.2956, 0, 0.25]], "relaxed_in": "r²SCAN", "starting_structure": "a calculated one from the Materials Project"}, "ground_state": {"method": "r²SCAN", "program": "dft", "energy_above_hull_meV_per_atom": 23, "magnetic_order": "antiferromagnetic"}, "notes_on_the_results": {"notes": ["In the calculated order, spins are parallel out to 3.42 Å, and opposed in all of the Gd–Gd pairs at 3.61 Å and in all at 3.81 Å. The real crystal's pattern can be another.", "It is an altermagnet, of i-wave type. No translation or inversion takes one spin's atoms to the other's, but a fourfold rotoinversion does. So the two spins' bands are split, with a sign that changes across six surfaces through Γ. Of the orders that were searched, the best that isn't an altermagnet lies 15 meV per Gd higher. That compares the best order of each sort on the structure and k-points of the search's rougher runs, and so leaves out what each gains by relaxing. An order that alternates from cell to cell is no altermagnet. For each of the 2 distinct ways to double the cell, the one that is most like this order was also run, with no atom moved from this order's own relaxed structure. The lowest of those, which alternates across the (110) planes, lies 28 meV per Gd higher. The energy that is given for the best other order counts the lowest of the doubled cells too.", "The splittings leave out spin–orbit coupling, and are between each band and the same band of the other spin at its k-point. A mean splitting is over a mesh of 251 k-points that is skewed to keep off the planes where symmetry allows no splitting. The largest splitting found in the top 1 eV of the filled states is 0.21 eV, between −0.02 and +0.18 eV from the Fermi level, at a point near k = (0.52, 0.17, 0.02). Bands are paired in order of energy, which understates a splitting where they cross. By its symmetry, a current is unpolarised in every direction. Here k is in the reciprocal axes of the conventional cell."]}, "run_times": {"this_property": ["r²SCAN single point with band energies (20 atoms, 7×7×7 k-mesh, bands at 125 k-points, spin-polarised): 56 s on 16 vCPUs (AMD EPYC).", "r²SCAN single point, 3 runs (spin-polarised): from 18 s (20 atoms, 6×6×6 k-mesh) to 1.9 min (40 atoms, 108 k-points) on 16 vCPUs (AMD EPYC), summing to 3.5 min.", "Together these used 71 vCPU-minutes."]}}